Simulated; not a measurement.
{"material": "amorphous As₅Se₉₅", "nominal_atomic_percent": {"As": 5.0, "Se": 95.0}, "how_its_cells_were_made": "A learned potential (a NEP) cooled 6 melts of about 99 atoms (starting temperature 1200 K) at 0.7 K/ps, under 0.3 GPa, and another, PET-MAD, annealed them. VASP, in r²SCAN+rVV10 without spin, then relaxed each glass's atoms and volume at 0 K. The melts were cooled under a load, which was chosen to bring six trial glasses near their measured densities. So fast a quench leaves more disorder than a real glass has, and the composition may really crystallise or unmix.", "cell": "Number 6 of 6. One cell's values scatter about the glass's.", "atoms_in_the_cell": {"As": 6, "Se": 95}, "structure": {"method": "A learned potential's quench, last relaxed in r²SCAN+rVV10 by our DFT code.", "cubic_cell_side_angstrom": 14.578, "positions_angstrom": {"As": [[1.35, 2.81, 4.0], [6.5, 11.56, 7.31], [8.54, 3.85, 0.31], [1.44, 10.51, 12.54], [9.13, 4.52, 4.41], [10.24, 3.05, 9.34]], "Se": [[1.18, 5.96, 0.98], [10.72, 14.41, 4.29], [1.01, 2.11, 8.53], [7.53, 14.03, 12.39], [2.18, 7.12, 13.76], [0.78, 7.4, 4.23], [3.71, 10.71, 11.59], [4.4, 3.21, 7.95], [5.61, 10.99, 0.73], [12.53, 2.34, 6.53], [7.52, 6.18, 3.76], [4.8, 0.68, 4.34], [12.66, 6.87, 0.78], [5.97, 7.42, 1.31], [5.42, 4.16, 4.56], [10.09, 10.38, 10.05], [3.94, 8.69, 10.45], [3.94, 5.79, 5.47], [9.81, 12.33, 6.47], [13.56, 8.89, 3.8], [8.83, 6.24, 14.56], [14.21, 13.7, 4.29], [13.72, 3.43, 3.27], [4.41, 13.27, 3.25], [6.91, 1.32, 3.42], [8.45, 7.56, 8.69], [7.75, 13.3, 6.15], [6.6, 6.83, 11.56], [4.02, 9.01, 8.11], [11.35, 8.75, 0.34], [4.31, 5.32, 9.02], [2.83, 12.37, 6.86], [3.24, 11.47, 0.89], [3.02, 4.78, 1.89], [9.53, 3.2, 2.38], [3.98, 7.99, 2.56], [12.61, 9.63, 8.07], [4.98, 5.11, 11.27], [1.12, 12.8, 11.84], [11.57, 0.99, 12.18], [5.6, 8.99, 14.14], [11.28, 0.58, 2.01], [12.02, 13.05, 1.46], [4.69, 7.91, 4.78], [6.29, 1.5, 1.13], [14.4, 10.48, 2.26], [0.86, 7.36, 6.57], [7.8, 5.46, 7.69], [13.23, 4.28, 10.22], [13.78, 3.91, 13.25], [10.86, 6.16, 4.09], [4.92, 1.38, 10.79], [10.57, 13.79, 9.22], [12.28, 9.86, 13.06], [5.27, 0.01, 12.74], [14.03, 13.32, 13.45], [0.51, 0.51, 0.13], [8.64, 5.88, 12.2], [2.43, 2.51, 1.86], [10.11, 10.9, 4.44], [6.16, 3.8, 0.75], [14.25, 7.43, 11.11], [11.89, 5.1, 13.83], [1.15, 12.03, 3.34], [7.78, 10.5, 10.59], [1.23, 0.63, 5.08], [7.46, 11.68, 12.59], [9.91, 2.59, 11.72], [11.1, 8.72, 11.35], [11.29, 5.22, 9.3], [8.42, 12.89, 1.77], [14.13, 12.63, 8.39], [11.57, 8.08, 6.69], [13.1, 4.3, 5.38], [8.16, 11.04, 3.26], [0.51, 4.4, 8.77], [1.6, 6.2, 11.68], [7.95, 3.89, 9.42], [1.12, 1.44, 10.78], [13.47, 2.15, 0.35], [10.69, 13.48, 11.59], [3.59, 13.75, 0.96], [9.32, 7.58, 2.93], [12.7, 14.5, 8.64], [3.9, 14.08, 8.02], [10.43, 1.69, 5.62], [6.27, 3.06, 6.54], [9.24, 8.55, 6.75], [13.39, 11.38, 6.56], [10.06, 12.16, 0.31], [0.42, 9.6, 10.56], [3.06, 2.5, 11.6], [1.86, 9.4, 7.26], [4.7, 11.54, 5.67], [5.47, 12.72, 9.13]]}}, "density": {"method": "The volume that VASP's r²SCAN+rVV10 gave after the learned potential's quench.", "known_error": "It was about 4% under the measured density in 32 chalcogenide glasses and films.", "g_per_cm3": 4.26}, "thermal_conductivity": {"method": "Calculated by the harmonic theory of Allen and Feldman, in r²SCAN+rVV10 without spin, by our plane-wave PAW DFT code. That relaxed the cell's atoms again at its volume, to 0.003 eV/Å, and found its force constants by perturbation theory, at 300 eV and Γ. They were interpolated to 4×4×4 wavevectors, with the long-ranged forces of the Born charges. A mode's diffusivity sums its couplings to the others by the heat flux, and we gave that sum's delta function a Gaussian's standard deviation of 0.33 meV, which is four spacings of the lower half of the modes. The modes have Bose–Einstein statistics, and the structure is frozen at every temperature. Anharmonicity, the long free paths of sound waves, any electrons' heat and a film's interfaces are left out.", "known_error": "It usually reads low, and it failed its check on changes. For about 35 chalcogenide glasses and films at room temperature, it gave a median of about 0.75 of the measured value, and 0.6 to 1.15 for eight in ten. Most bulk selenides read about 0.7, as did Ge₂Sb₂Te₅, the best-measured film, while one laboratory's films and two Te-rich glasses mostly read high. It followed the changes among bulk Ge–Ga–Se glasses, but among like tellurides it did worse than assuming none. Other temperatures are unchecked, and many such glasses soften or crystallise below 600 K.", "cautions": ["Some of these results are doubtful; see the notes after them."], "at_300_k_w_per_m_k": 0.141, "along_x_y_and_z_at_300_k_w_per_m_k": [0.128, 0.159, 0.137], "by_temperature_w_per_m_k": {"100 K": 0.131, "150 K": 0.137, "200 K": 0.14, "250 K": 0.141, "300 K": 0.141, "400 K": 0.142, "500 K": 0.142, "600 K": 0.143}, "notes_on_the_results": {"cautions": ["In this cell, some interpolated modes away from Γ are imaginary, and are left out."]}}, "dielectric_response": {"method": "Perturbation theory in r²SCAN+rVV10 by our DFT code, on one shifted k-point, with the ions' part from the harmonic modes at Γ. One soft mode can dominate that part in a cell.", "known_error": "These weren't checked against measurements, and defect levels in a quenched cell's gap can inflate them. In 99 chalcogenide cells the electronic constant was a median 6% above that of a method in VASP, and the static one 9%.", "electronic_dielectric_constant": 7.69, "static_dielectric_constant": 9.28, "mean_born_charges_e": {"As": 1.4, "Se": -0.09}}, "run_times": ["r²SCAN+rVV10 relaxation, perturbation theory with a field and Allen–Feldman sums in our DFT code (101 atoms): 1,546 s on 16 vCPUs (AMD EPYC)."]}